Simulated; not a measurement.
{"formula": "NaPO3", "space_group": "P-1", "property": "point defect", "of": {"defect": "Cl on O's site", "site": ["O", "2i", 0.1271, 0.7334, 0.5099]}, "method": {"name": "HSE06 supercell at one k-point, with the atoms held where r²SCAN left them after a search in PBEsol, and corrected for its size", "program": "VASP 6.6.1, with our DFT code for the band gap and the permittivities, and pydefect 0.10.1 for the correction"}, "notes": ["Only the nearest neighbours are listed, so longer bonds may be left out.", "The remaining notes are on the crystal's structure and ground state.", "The gap in r²SCAN is typically 20 to 30% too narrow, by our tests."], "caution": "Some of these results are doubtful; see the notes after them.", "structure": {"cell": {"a": 7.017, "b": 7.066, "c": 7.832, "alpha": 93.61, "beta": 103.12, "gamma": 90.01}, "sites": [["Na", "2i", 0.0551, 0.2516, 0.2799], ["Na", "2i", 0.256, 0.4769, 0.0148], ["Na", "2i", 0.4215, 0.7434, 0.7017], ["P", "2i", 0.0405, 0.7369, 0.3187], ["P", "2i", 0.2806, 0.9461, 0.1162], ["P", "2i", 0.3792, 0.2644, 0.6784], ["O", "2i", 0.0431, 0.5623, 0.2016], ["O", "2i", 0.1271, 0.7334, 0.5099], ["O", "2i", 0.132, 0.9133, 0.2424], ["O", "2i", 0.1772, 0.1839, 0.7105], ["O", "2i", 0.2424, 0.8062, 0.962], ["O", "2i", 0.2755, 0.1541, 0.0956], ["O", "2i", 0.3658, 0.2694, 0.4873], ["O", "2i", 0.4415, 0.4381, 0.7968], ["O", "2i", 0.4893, 0.9124, 0.247]], "relaxed_in": "r²SCAN", "starting_structure": "a calculated one from the Materials Project"}, "values": {"host_band_gap_eV": 7.2, "stable_charges": [1, -1], "transition_levels": [{"charges": "+1/-1", "above_valence_band_eV": 4.46, "below_conduction_band_eV": 2.74}]}, "ground_state": {"method": "r²SCAN", "program": "our DFT code", "energy_above_hull_meV_per_atom": 0, "magnetic_order": "none"}, "notes_on_the_results": {"notes": ["Charges from +1 to −1 were calculated, in a supercell of 90 atoms whose images lie 10.0 Å apart. There, at one mean-value k-point, away from Γ, VASP relaxed 13 defect structures with PBEsol, and then, with r²SCAN, the best at each charge that the defect held. A relaxation stops, often at its first step in the second functional, once it is predicted to gain under 4 meV more in the first or 8 meV in the second, and that gain is counted. One that runs out of steps may have up to 50 meV left. The size correction (after Kumagai and Oba) uses a static permittivity of 4.6 to 5.8 by axis. Of three sites it is on the one that is lowest at a charge of +1, by 0.13 and 1.40 eV in PBEsol. Its other charges were started only there, and on another site its levels may differ. Of the nine sites that O has, only three were calculated.", "VASP then ran HSE06 on three of the defect's structures and on the perfect cell, with the atoms held. Those are the states that were stable in r²SCAN or might become so, and the hybrid hasn't tested any other charge. The valence-band top is the perfect cell's highest level, moved by r²SCAN's step from its k-point to the true top, and the gap of 7.2 eV is HSE06's by our DFT code.", "As the Fermi level rises through the gap, the defect's charge goes from +1 to −1. (+1/−1) lies 4.46 eV above the valence-band top and 2.74 eV below the conduction-band bottom. It takes more than one electron at once (negative U), and there the charge 0 lies 0.24 eV higher.", "Counting from the valence-band top, the study from r²SCAN's energies, in the same gap, has (+1/−1) at 4.40 eV.", "At a charge of +1, it has 1 P at 2.01 Å and 2 Na at 2.55 to 2.66 Å, where O had 1 P at 1.48 Å and 2 Na at 2.26 to 2.30 Å, and lies 0.3 Å off the site. At a charge of −1, it has 3 Na at 2.45 to 2.74 Å, 3 P at 2.59 to 2.96 Å and 4 O at 2.84 to 2.98 Å, where O had 1 P at 1.48 Å, 2 Na at 2.26 to 2.30 Å and 1 O at 2.57 Å, and lies 1.3 Å off the site, and one O atom has moved 0.8 Å away from the defect's site.", "HSE06 often makes so wide a gap too narrow, by a few tenths of an eV or, in the widest, by over 2 eV, so levels may lie further from one edge or both than is given, and one just inside the true gap may be missed."], "on_the_method": {"known_error": "Twenty donors' levels were 0.13 eV from measured ones on average, but the eight deeper than 0.1 eV were 0.3 off and the worst 1.2."}}, "run_times": {"this_property": ["Our DFT code, r²SCAN single point (30 atoms, 24 k-points): 26 s on 4 vCPUs (Intel Xeon Platinum 8259CL).", "Our DFT code, HSE06 single point with band energies (30 atoms, 18 k-points, bands at 1 k-point): 1.8 min on 16 vCPUs (AMD EPYC).", "Our DFT code, r²SCAN single point with band energies (30 atoms, 48 k-points, bands at 4 k-points): 10 s on 16 vCPUs (AMD EPYC).", "Our DFT code, r²SCAN DFPT Γ-point phonons, permittivity and Born charges with their ground state (30 atoms, 24 k-points, further k-points of its own for the field's response): 53 s on 16 vCPUs (AMD EPYC).", "pydefect, finite-size charge corrections, 14 runs: 2 to 3 s each on 4 vCPUs (AMD EPYC), summing to 36 s.", "Its runs, timed or not, include those on the perfect crystal, and the semilocal search for the defect's structures."]}}